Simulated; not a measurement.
{"step": "AlH(CH3)2* → Al(CH3)2* + H*", "covered_by": "Al*, 24 in the cell, or 17.1 a nm²", "face": "Al₃Ti(110)", "about": "Part of a network of reactions for the thermal atomic layer deposition of Al3Ti on itself. The slab was cut from the crystal at rev-vdW-DF2's lattice (a = 3.833, c = 8.610 Å), and is 8.1 Å thick, with its lowest 57% of atoms held and Al outermost. In rev-vdW-DF2 it had the lowest surface energy of 23 endings of 9 low-index faces that aren't polar, each in its smallest cell, at chemical potentials midway between those of the film's equilibria with its two neighbouring solids. In rev-vdW-DF2's tests of this slab with Cl, CO and an adatom, a finer k-mesh than the energies' moved an energy of adsorption by up to 0.03 eV (1.9%), a wider cell (where the site was the same) by 0.007 eV (0.5%), and more held layers by 0.07 eV (4.5%), where the percentages are of those energies' mean size.", "method": "Plane-wave PAW DFT in our DFT code. rev-vdW-DF2 made the structures and vibrations, from starts that learned potentials proposed, and r²SCAN+rVV10, optB88-vdW and RPBE are single points on those structures. optB88-vdW is close kin to rev-vdW-DF2, so their agreement shows little. RPBE has no dispersion, so it binds large fragments too weakly, to the slab and to each other. A star marks what is adsorbed. Energies are electronic, with no zero-point energy unless they say so. PET-MAD ran with D3 dispersion. The slab is Al66Ti18, with its lowest 48 atoms held, in a cell of 1.40 nm² by 27.5 Å, with a dipole correction. Its k-mesh is 2×2 shifted for structures and 3×3 shifted for energies, which are extrapolated from a Gaussian smearing of 0.2 eV. Each energy had a search for lower electronic states. rev-vdW-DF2's also tested for a magnet, and the other methods have spin only where it found one. In a bond or a structure the slab's atoms are marked (s) and the layer's (l), and z is from the slab's highest atom under the layer alone. Atoms count as bonded within 1.22 times the sum of their covalent radii plus 0.1 Å, and hollows of different stacking aren't told apart. Wavenumbers are with the slab held still, so by the reduced mass the stretch of a bond to one of its atoms is too low, by up to about half where that atom is much the lighter. The layer is held still too, so the stretch of a heavy atom's bond to one of its light atoms can be several times too low. The layer serves as the surface. Its atoms stay near their places in the lowest arrangement found in which all touch the slab, and none of the slab's moves by over about 1.8 Å. Each energy is taken against that layer alone. Whatever the equation names is added to the whole layer. Whether such a layer would form, or last at a process's temperature, isn't tested here. Each reactant and product is at its lowest found, in a cell of its own with the whole layer.", "the_layer_alone_in_rev-vdW-DF2": {"copies_by_their_bonds": {"Al to 1 Al": 12, "Al to 5 Al": 6, "Al to 4 Al and 1 Ti": 6}, "contacts_of_bonding_length_between_copies": {"Al–Al": 72}}, "search": "The learned potential PET-MAD began 18 scans and 40 guesses with the bonds half made, and refined the lowest. DFT tried 3 of its lowest paths, and a lower one may exist. Moves between sites are taken to be faster than the step.", "known_errors": ["Against 15 barriers of small molecules on Ru, Rh, Ir and NiAl, derived from measurements (three are those of functionals that match molecular beams, one of them RPBE), the mean absolute error was 0.41 eV (46% of the mean size) in rev-vdW-DF2, 0.50 (55%) in r²SCAN+rVV10, 0.35 (39%) in optB88-vdW and 0.16 (18%) in RPBE. On average rev-vdW-DF2 put the 7 from the gas 0.56 eV (77%) too low, the 5 splittings on the surface 0.29 eV (31%) too low and the 3 recombinations 0.28 eV (22%) too high. In rev-vdW-DF2, 29 differences between them of over 0.2 eV (0.87 on average) were 58% off, and 86% had the right sign. So rev-vdW-DF2 missed our pass mark (0.2 eV and 25%, with differences under 50% off and 85% right in sign). RPBE met it. Trends between faces are barely tested. No measured case had a halogen, a precursor or a large ligand, or was on Mo or a silicide.", "In all 26 whole reactions that were checked against tabulated enthalpies (of metal halides, carbonyls and RuO₄), all four methods put the way from the gaseous precursor to the film too far uphill, by a mean 1.6 to 1.9 eV a molecule (47% to 57% of the mean size). Their spread doesn't show this error, and how it's shared among the steps is unknown.", "That check is of clean faces. Among spectators only two values were checked, water's binding among O on Ru and CO's barrier to burning among O on Rh (with 0.44 of a layer, against the measured 0.5), and the mean absolute error was 0.18 eV (20% of the mean size) in rev-vdW-DF2, 0.33 (37%) in r²SCAN+rVV10, 0.18 (21%) in optB88-vdW and 0.27 (30%) in RPBE. These are too few for a pass.", "A lower arrangement may exist. A fragment that is no step's reactant has seldom had such a start.", "Of 161 random states and tops on covered faces, a search twice as long from another seed found one lower by over 0.1 eV for 29 (18%), by 1.12 eV at most, and only a higher one for 25. It found one for 1 of the 2 that had none.", "In 14 random cases with no spin in the narrower cells, VASP's r²SCAN+rVV10 gave the saddles' heights over their two ends within 0.008 eV of this program's on average (1.0% of their mean size), and 0.04 eV at worst."], "outcome": "The top is a saddle that was converged on DFT's forces, with a negative curvature along its mode. DFT relaxations from its two sides gave the structures before and after it. Those could stop at 0.05 eV/Å, so either may be a shelf and no true minimum.", "top_above_the_reactants_eV": {"covered": {"rev-vdW-DF2": 0.44, "r²SCAN+rVV10": 0.45, "optB88-vdW": 0.52, "RPBE": 0.53, "range": "0.09 eV, 19% of their mean size (0.08 eV without RPBE)"}, "clean": {"rev-vdW-DF2": 0.39, "r²SCAN+rVV10": 0.47, "optB88-vdW": 0.39, "RPBE": 0.39}}, "top_above_the_free_molecule_eV": {"covered": {"rev-vdW-DF2": -0.74, "r²SCAN+rVV10": -0.86, "optB88-vdW": -0.72, "RPBE": -0.11, "range": "0.75 eV, 123% of their mean size (0.14 eV without RPBE)", "signs": "agree"}, "clean": {"rev-vdW-DF2": -1.1, "r²SCAN+rVV10": -1.23, "optB88-vdW": -1.05, "RPBE": -0.42}}, "top_above_the_products_eV": {"covered": {"rev-vdW-DF2": 0.26, "r²SCAN+rVV10": 0.35, "optB88-vdW": 0.21, "RPBE": 0.24, "range": "0.14 eV, 53% of their mean size (0.14 eV without RPBE)"}, "clean": {"rev-vdW-DF2": 0.38, "r²SCAN+rVV10": 0.41, "optB88-vdW": 0.36, "RPBE": 0.33}}, "reaction_energy_eV": {"covered": {"rev-vdW-DF2": 0.19, "r²SCAN+rVV10": 0.1, "optB88-vdW": 0.31, "RPBE": 0.29, "range": "0.21 eV, 94% of their mean size (0.21 eV without RPBE)", "signs": "agree"}, "clean": {"rev-vdW-DF2": 0.01, "r²SCAN+rVV10": 0.07, "optB88-vdW": 0.02, "RPBE": 0.05}}, "rise_of_the_top_from_the_clean_face_eV": {"rev-vdW-DF2": 0.36, "r²SCAN+rVV10": 0.37, "optB88-vdW": 0.33, "RPBE": 0.31, "range": "0.06 eV, 18% of their mean size (0.04 eV without RPBE)", "signs": "agree"}, "rates": {"about": "By transition-state theory, at kT/h over the highest in free energy of the top and the two sides, with no tunnelling, diffusion or count of equivalent paths. Where two fragments meet, a constant is per site, and is to be multiplied by both coverages. The adsorbate's atoms vibrate harmonically on a rigid slab, with imaginary modes and those under 50 cm⁻¹ raised to that, which understates the entropy of what is loosely bound. They leave out the layer's own vibrations and the entropy of its arrangements.", "°C": [200, 300, 400], "forward": {"rev-vdW-DF2_zero_point_change_to_the_top_eV": -0.05, "rev-vdW-DF2_prefactor_over_the_top_at_300_°C_per_s": "2.1e+12", "log10_rate_constant_per_s": {"rev-vdW-DF2": [8.1, 8.9, 9.4], "r²SCAN+rVV10": [8.1, 8.8, 9.4], "optB88-vdW": [7.3, 8.2, 8.9], "RPBE": [7.2, 8.1, 8.8], "range": [0.9, 0.8, 0.6], "range_without_RPBE": [0.8, 0.7, 0.5]}}, "backward": {"rev-vdW-DF2_zero_point_change_to_the_top_eV": -0.01, "rev-vdW-DF2_prefactor_over_the_top_at_300_°C_per_s": "5.7e+12", "log10_rate_constant_per_s": {"rev-vdW-DF2": [10.1, 10.6, 10.9], "r²SCAN+rVV10": [9.1, 9.8, 10.2], "optB88-vdW": [10.5, 11.0, 11.3], "RPBE": [10.2, 10.7, 11.1], "range": [1.4, 1.2, 1.1], "range_without_RPBE": [1.4, 1.2, 1.1]}}, "from_the_gas": {"about": "Of an ideal gas that is trapped at every collision, and then either leaves or takes this step, on 15 sites a nm².", "collisions_per_site_and_s_at_10_Pa": [11000.0, 9600.0, 8900.0], "log10_chance_per_collision": {"rev-vdW-DF2": [0.0, 0.0, -0.1], "r²SCAN+rVV10": [0.0, 0.0, 0.0], "optB88-vdW": [0.0, 0.0, -0.1], "RPBE": [-3.8, -3.9, -3.9], "range": [3.8, 3.9, 3.9], "range_without_RPBE": [0.0, 0.0, 0.1]}}}, "in_rev-vdW-DF2": {"apart": {"AlH(CH3)2*": "Al to 2 Al; H to 1 Al", "Al(CH3)2*": "Al to 5 Al", "H*": "H to 2 Al"}, "along_the_path": {"before": {"eV_against_the_top_on_the_structures_mesh": -0.28, "parting_Al1–H10_Å": 1.76, "bonded": "Al to 2 Al; H to 1 Al"}, "top": {"eV_against_the_top_on_the_structures_mesh": 0.0, "parting_Al1–H10_Å": 2.59, "bonded": "Al to 5 Al; H to 1 Al"}, "after": {"eV_against_the_top_on_the_structures_mesh": -0.06, "parting_Al1–H10_Å": 3.46, "bonded": "Al to 5 Al; H to 1 Al"}}, "at_the_top": {"bonds_to_the_slab_Å": {"Al1–Al(l)": [2.83, 2.98, 3.06, 3.08, 3.1], "H10–Al(l)": [1.63]}, "own_bonds_Å": {"Al1–C2": 1.99, "Al1–C6": 1.99}, "bader_charge_e": -0.59, "bader_charges_e": {"Al1": 1.58, "C2": -0.71, "C6": -0.71}, "work_function_eV": {"the_layer_alone": 4.32, "with_it": 4.4}, "wavenumbers_cm-1": "178i 64 84 99 109 126 149 176 194 232 442 537 571 588 623 646 707 1151 1158 1383 1386 1388 1394 1649 2914 2916 2983 2986 3008 3013", "structure_Å": "Al1 0.00 0.00 4.52; C2 1.63 -0.16 5.64; H3 1.63 0.69 6.35; H4 2.59 -0.15 5.10; H5 1.58 -1.09 6.23; C6 -1.65 0.39 5.56; H7 -1.65 1.42 5.95; H8 -2.60 0.22 5.03; H9 -1.63 -0.30 6.42; H10 -1.21 -2.29 4.62; Al(l) 0.02 -0.04 1.69; Al(l) -1.31 -2.21 3.00; Al(l) 1.40 2.14 2.83; Al(l) 1.48 -2.10 2.78; Al(l) -1.33 2.20 2.81"}}, "doubts": ["Some of these results are doubtful; see the notes after them."], "notes_on_the_results": {"doubts": ["In rev-vdW-DF2 2 of 6 starts of AlH(CH3)2* on the clean face didn't stay as they were. The lowest of those became AlH(CH3)* + CH3*, 0.03 eV below the given state, which may be short-lived.", "In rev-vdW-DF2 4 of 6 starts of Al(CH3)2* on the clean face didn't stay as they were. The lowest of those became Al(CH3)* + CH3*, 0.07 eV below the given state, which may be short-lived."]}, "run_times": ["a search for a fragment's layers with the learned potential PET-MAD (114 atoms): 1,811 s on 16 vCPUs (AMD EPYC).", "anneals by molecular dynamics, and relaxations with a learned potential, and not DFT (108 atoms): 63 s on one shared H100.", "relaxations with a learned potential, and not DFT (108 atoms): 2 s on one shared H100.", "rev-vdW-DF2 relaxation of a slab in our DFT code, 4 runs (108 atoms): 43 to 128 s each on 16 vCPUs (AMD EPYC).", "rev-vdW-DF2 single point on a slab in our DFT code, with a search for lower electronic states, 4 runs (108 to 118 atoms): 50 to 262 s each on 16 vCPUs (AMD EPYC, Intel Xeon).", "a search for a fragment's poses with the learned potential PET-MAD (118 atoms): 1,091 s on 16 vCPUs (Intel Xeon).", "a search for a step's saddles with the learned potential PET-MAD (118 atoms): 1,146 s on 16 vCPUs (AMD EPYC).", "rev-vdW-DF2 search for a saddle and its ends in our DFT code, with the learned potential PET-MAD choosing the steps (118 atoms): 747 s on 16 vCPUs (AMD EPYC).", "r²SCAN+rVV10 single point on a slab in our DFT code, with a search for lower electronic states, 2 runs (108 to 118 atoms): 112 to 289 s each on 16 vCPUs (AMD EPYC, Intel Xeon).", "optB88-vdW single point on a slab in our DFT code, with a search for lower electronic states, 2 runs (108 to 118 atoms): 43 to 67 s each on 16 vCPUs (AMD EPYC, Intel Xeon).", "RPBE single point on a slab in our DFT code, with a search for lower electronic states, 2 runs (108 to 118 atoms): 28 to 102 s each on 16 vCPUs (AMD EPYC, Intel Xeon).", "rev-vdW-DF2 force constants of an adsorbate by finite differences in our DFT code, 2 runs (118 atoms): 354 to 782 s each on 16 vCPUs (AMD EPYC, Intel Xeon)."]}